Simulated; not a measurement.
{"formula": "TiMn2", "space_group": "P6_3/mmc", "property": "magnetic moments under pressure", "method": {"name": "r²SCAN, from cells of slightly less and more volume with the shape and atoms relaxed, at 0 K", "program": "dft", "known_error": "In our tests of r²SCAN on three strongly magnetic metals, the net moment's fall with pressure was within 12% of the measured one in two of them, but three times too small in YFe₂, and in 29 crystals whose d ln m/d ln V was 1 or more, another meta-GGA found no magnetic order in half, and typically differed by a factor of two in the rest."}, "notes": ["r²SCAN can give V, Cr or Mn moments that are too large, or that the real metal lacks, and may then make it far too soft. In one test, on ten metals in which a third or more of the atoms were of those elements and had at least 1 μB, three bulk moduli were 24 to 43% below the measured ones, and the rest within 18%.", "The remaining notes are on the crystal's structure and ground state.", "r²SCAN can give a metal moments that are too large, or that the real one lacks, and can choose the wrong order."], "caution": "The crystal's structure or ground state is in some doubt; see the notes after the results.", "structure": {"cell": {"a": 4.985, "c": 7.91}, "sites": [["Ti", "4f", "1/3", "2/3", 0.0695], ["Mn", "2a", 0, 0, 0], ["Mn", "6h", 0.8277, 0.6554, 0.25]], "relaxed_in": "r²SCAN", "starting_structure": "a measured one from the Crystallography Open Database"}, "values": {"log_moment_slope_with_log_volume": 1.83, "hydrostatic_bulk_modulus_GPa": 86.4}, "ground_state": {"method": "r²SCAN", "program": "dft", "energy_above_hull_meV_per_atom": 0, "magnetic_order": "antiferromagnetic"}, "notes_on_the_results": {"notes": ["With 2% less and more volume (steps of 0.02 in ln V), and the shape and atoms relaxed, in the same magnetic order, the pressure changes by +1.80 and −1.66 GPa, which is a bulk modulus of 86.4 GPa. Each 1% of volume changes a by 0.35% and c by 0.31%.", "The integral of the spin density's size, which is 2.25 μB per atom, changes by −3.76% when squeezed and by +3.57% when stretched, so d ln m/d ln V is 1.83.", "The remaining notes are on the crystal's structure and ground state.", "Its volume ends 6% larger than in the measured structure from which it began, which is beyond the usual error.", "In its magnetic order, a distortion strains the crystal by up to 1.7% and shifts atoms by up to 0.09 Å, which is averaged out in the structure that is given."]}, "run_times": {"this_property": ["r²SCAN relaxation in a fixed cell, 6 runs (24 atoms, 280 k-points, spin-polarised): from 43 s (1 step) to 1.7 min (5 steps) on 16 vCPUs (AMD EPYC), summing to 6.6 min."]}}